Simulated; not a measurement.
{"formula": "Cs3Mn2Br7", "space_group": "I4/mmm", "property": "electric field gradients and quadrupole couplings", "method": {"name": "r²SCAN+U+rVV10 (U = 1.7 eV on Mn)", "program": "dft", "known_error": "In our tests on 74 crystals, none a known magnet or with a U, 83 quadrupole couplings lay typically 10% from the measured ones, but small ones can be far off, and in four salts with nearly degenerate d orbitals Fe's Mössbauer splittings were mostly 1.6 to 3 times too large."}, "notes": ["The gradients are for atoms at rest. Vzz is the tensor's principal value of largest size. A coupling is the size of eQVzz/h, for the isotope's tabulated quadrupole moment Q (Stone, IAEA, INDC(NDS)-0833, 2021). A site's number counts its element's sites in the structure's order.", "The gradients are those of the magnetic state, whose order, uneven filling of the orbitals or slight distortion can give a site a gradient or an asymmetry that the structure's symmetry forbids. Where it makes a site's atoms differ, the largest is given. An NQR line leaves out the hyperfine field of that order, which would split it.", "The remaining notes are on the crystal's structure and ground state.", "In our tests on five chlorides and bromides, the gap in r²SCAN with a U was up to 1.5 eV too narrow.", "r²SCAN+U+rVV10 can choose the wrong magnetic order, or give one to a crystal that really has none."], "structure": {"cell": {"a": 5.381, "c": 28.224}, "sites": [["Cs", "2a", 0, 0, 0], ["Cs", "4e", 0, 0, 0.1817], ["Mn", "4e", 0, 0, 0.4029], ["Br", "2b", 0, 0, 0.5], ["Br", "4e", 0, 0, 0.309], ["Br", "8g", 0, 0.5, 0.0935]], "relaxed_in": "r²SCAN+U+rVV10 (U = 1.7 eV on Mn)", "starting_structure": "a calculated one from the Alexandria database"}, "values": {"sites": {"Cs1": {"Vzz_1e21_V_per_m2": 0.79, "asymmetry": 0.0, "isotope": "133Cs", "quadrupole_coupling_size_MHz": 0.066, "highest_NQR_line_MHz": 0.014}, "Cs2": {"Vzz_1e21_V_per_m2": -0.84, "asymmetry": 0.0, "isotope": "133Cs", "quadrupole_coupling_size_MHz": 0.07, "highest_NQR_line_MHz": 0.015}, "Mn": {"Vzz_1e21_V_per_m2": -1.01, "asymmetry": 0.0, "isotope": "55Mn", "quadrupole_coupling_size_MHz": 8.09, "highest_NQR_line_MHz": 2.43}, "Br1": {"Vzz_1e21_V_per_m2": 22.7, "asymmetry": 0.0, "Vzz_axis": "along c (towards a neighbouring Mn)", "isotope": "79Br", "quadrupole_coupling_size_MHz": 169, "highest_NQR_line_MHz": 84.6}, "Br2": {"Vzz_1e21_V_per_m2": 12.9, "asymmetry": 0.0, "Vzz_axis": "along c (towards a neighbouring Mn)", "isotope": "79Br", "quadrupole_coupling_size_MHz": 96.0, "highest_NQR_line_MHz": 48.0}, "Br3": {"Vzz_1e21_V_per_m2": 21.7, "asymmetry": 0.06, "Vzz_axis": "at right angles to c (towards a neighbouring Mn)", "isotope": "79Br", "quadrupole_coupling_size_MHz": 162, "highest_NQR_line_MHz": 81.0}}}, "ground_state": {"method": "r²SCAN+U+rVV10", "program": "dft", "energy_above_hull_meV_per_atom": 14, "magnetic_order": "antiferromagnetic"}, "notes_on_the_results": {"notes": ["By Löwdin's projections, Br1's p orbital along the axis of Vzz holds 1.78 electrons, and the two across it 1.88 each on average; Br2's p orbital along the axis of Vzz holds 1.79 electrons, and the two across it 1.86 each on average; Br3's p orbital along the axis of Vzz holds 1.78 electrons, and the two across it 1.87 each on average. These counts move charge from anions to cations, so they compare only between sites with like neighbours, and to about 0.03 electron. In our tests an imbalance of under 0.2 electron followed the gradient poorly."]}, "run_times": {"this_property": ["r²SCAN+U+rVV10 single point with electric field gradients (24 atoms, 48 k-points, spin-polarised): 47 s on 16 vCPUs (Intel Xeon).", "r²SCAN+U+rVV10 single point (24 atoms, 48 k-points, spin-polarised): 74 s on 16 vCPUs (Intel Xeon).", "Together these used 32 vCPU-minutes."]}}